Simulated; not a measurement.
{"formula": "BiSn3Se6", "space_group": "P2_1/m", "property": "one free layer's structure and bands, and the energy to peel it off the crystal", "method": {"name": "r²SCAN+rVV10", "program": "dft", "known_error": "In our tests its exfoliation energies lay within the wide scatter of measurements for three crystals and 35% under the one measurement for a fourth, and of gapless layers only graphene has been compared, whose work function it put 0.3 eV too low."}, "notes": ["The layer's values leave out spin–orbit coupling.", "The layer was relaxed with about 14 Å of vacuum between its images, keeping its symmetry, and wasn't tested for distortions or unstable vibrations. Its cell is converged to about 0.3% by its stress, with any steps made between relaxations in fixed cells.", "The space group and the ground state are the bulk crystal's, as are the sizes of the errors in the later notes, though their warnings about the method hold for the layer too."], "caution": "Some of these results are doubtful; see the notes after them.", "values": {"exfoliation_energy_meV_per_Å2": 29.9, "exfoliation_energy_meV_per_atom": 92, "layer_band_gap_eV": 0.0, "layer_states_at_fermi_level_per_eV_per_atom": 0.24, "layer_work_function_eV": 4.56, "layer_magnetic_order": "none", "layer_thickness_between_outermost_nuclei_Å": 10.46, "layer_strain_when_freed_percent": {"least": -1.3, "greatest": 3.2}, "layer_spacing_in_the_crystal_Å": 8.97, "shortest_contact_between_layers_Å": 3.31}, "structure": {"free_layer": {"layer_group_in_its_standard_setting": "p2_1/m11", "cell": {"a": 3.916, "b": 16.008, "gamma": 90.0}, "columns": ["element", "x", "y", "height_Å"], "atoms": [["Bi", 0.75, 0.0218, -1.871], ["Bi", 0.25, 0.9782, 1.871], ["Sn", 0.25, 0.0052, -5.231], ["Sn", 0.75, 0.7801, -1.907], ["Sn", 0.25, 0.5942, -0.631], ["Sn", 0.75, 0.4058, 0.631], ["Sn", 0.25, 0.2199, 1.907], ["Sn", 0.75, 0.9948, 5.231], ["Se", 0.75, 0.9059, -4.196], ["Se", 0.25, 0.1179, -3.199], ["Se", 0.25, 0.6823, -2.969], ["Se", 0.75, 0.4942, -1.664], ["Se", 0.25, 0.895, -0.707], ["Se", 0.25, 0.306, -0.411], ["Se", 0.75, 0.694, 0.411], ["Se", 0.75, 0.105, 0.707], ["Se", 0.25, 0.5058, 1.664], ["Se", 0.75, 0.3177, 2.969], ["Se", 0.75, 0.8821, 3.199], ["Se", 0.25, 0.0941, 4.196]], "relaxed_in": "r²SCAN+rVV10"}, "bulk_crystal": {"cell": {"a": 10.384, "b": 3.969, "c": 13.64, "beta": 100.86}, "sites": [["Bi", "2e", 0.1706, 0.25, 0.4569], ["Sn", "2e", 0.3543, 0.25, 0.9277], ["Sn", "2e", 0.5832, 0.25, 0.6834], ["Sn", "2e", 0.9368, 0.25, 0.2083], ["Se", "2e", 0.0423, 0.25, 0.6337], ["Se", "2e", 0.0961, 0.25, 0.9338], ["Se", "2e", 0.2319, 0.25, 0.2569], ["Se", "2e", 0.6145, 0.25, 0.9292], ["Se", "2e", 0.6379, 0.25, 0.4868], ["Se", "2e", 0.6747, 0.25, 0.2128]], "relaxed_in": "r²SCAN+rVV10", "starting_structure": "a calculated one from the Alexandria database"}}, "ground_state": {"method": "r²SCAN+rVV10", "program": "dft", "energy_above_hull_meV_per_atom": 42, "magnetic_order": "none"}, "notes_on_the_results": {"notes": ["The shortest contact between the crystal's layers is Sn–Se, which may be partly a chemical bond, unlike those in the van der Waals crystals of our tests."]}, "run_times": {"this_property": ["r²SCAN+rVV10 single point, 10 runs (20 atoms): from 25 s (56 k-points, cell with vacuum) to 64 s (448 k-points) on 16 vCPUs (AMD EPYC), summing to 6.7 min.", "r²SCAN+rVV10 relaxation in a fixed cell, 5 runs (20 atoms, 56 k-points, cell with vacuum): from 49 s (7 steps) to 95 s (6 steps) on 16 vCPUs, summing to 5.9 min.", "r²SCAN+rVV10 single point with band energies (20 atoms, 56 k-points, bands at 66 k-points, cell with vacuum): 47 s on 16 vCPUs (AMD EPYC).", "Together these used 3.6 vCPU-hours."]}}